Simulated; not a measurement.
{"material": "ZrO2, as a (101) film at +3% biaxial strain", "series": ["ZrO2, in a cell of 32 formula units, as a film at +3% strain: the film's plane changes", "Fluorite oxides, in a cell of 32 formula units, as a (101) film at +3% strain: the host changes", "ZrO2, in a cell of 32 formula units, as a (101) film: the strain changes"], "method": "Plane-wave PAW DFT in our DFT code, with static nuclei, in a neutral periodic cell of 32 formula units, Zr32O64. Structures were searched with the learned potential PET-MAD, which also proposed the steps, and relaxed on r²SCAN+rVV10's forces at the k-point (¼, ¼, ¼). Values in r²SCAN, PBEsol and LDA are each relaxed again in that functional, on its own lattice, and HSE06's are single points on the r²SCAN+rVV10 structures. Energies, gaps and charges are taken on four k-points that include Γ, after a search for lower electronic states, which also tries spin in the main method, and in the others if the gap is narrow. A gap is between the last filled and the first empty level there, a defect's included. The smooth cutoff is centred at 570 eV, or 510 eV in HSE06. The film is a bulk cell with no surfaces, whose plane is held at this strain from the same composition's stress-free polar phase (positive is tensile). It can stretch and shear out of that plane. The polar phase's long axis is a, its polar and spacer layers alternate along b, and its polar axis is c. Space groups are those of the pure oxides. Each phase was tested for a plateau by relaxing its atoms further, towards 0.001 eV/Å, and then its cell if they moved, and any fall of over 0.5 meV per formula unit was kept. Coordinations are Hoppe's effective ones, with their weighted bond lengths. Each rival phase is clamped to the same plane, in the lowest of the orientations that fit it best. The polar phase has the film's named orientation, and is listed again in its own lowest one, which is the fair match for its rivals. Lattices are in the first one's axes. The other methods keep the main one's orientations, which needn't be their lowest, as the functionals differ in how far they favour a denser one. A phase that wasn't found may last in an orientation that fits less well. Two cells' levels are lined up by the mean electrostatic potential at their O atoms. There is no vibrational, surface or interface energy.", "known_errors": ["The checks against measurements give mean differences, for r²SCAN+rVV10 unless another method is named. Our marks were set beforehand. A value's is in brackets, and changes between compositions or stresses have to be within 50% of their size, with 80% going the right way.", "The polar phase's lattice constants, against measured ones of HfO2 with Ce, Y or Zr and of ZrO2: 0.6% off on 16 values (mark 1%). This met our marks.", "The HSE06 gap, against a film of Hf0.5Zr0.5O2: 6% too high on 1 value (mark 10%). This met our marks.", "The tetragonal phase's energy over the monoclinic's at 0 K, against the heats of that change in hot HfO2 and ZrO2: 28% too high on 2 values (mark 30%); the change is 98% off. This missed our marks.", "Whether the dopants with which one lab found a high remanent polarisation (Y, La, Sr, Ba, Nd, Sm and Er) favour polar over monoclinic HfO2, at 6.25%, more than those with a low one (Al, Ga, In, Mg, Co and Ni): 42 of 42 pairs go the right way. This met our marks. The order within either group wasn't tested.", "Which way HfO2's phases move with more Y, Sr, Ba, Mg or Ce, against experiment: 5 of 6 go the right way. This met our marks. The wrong one is Mg's.", "Other dopants weren't checked, nor the effects of vacancies or strain.", "VASP's r²SCAN+rVV10 differs by 6% on 23 energies (of 36 meV per formula unit on average).", "In undoped crystals, on 33 energies (of 47 meV per formula unit on average), the differences from the RPA are 6% for r²SCAN+rVV10, 33% for r²SCAN, 13% for PBEsol, 35% for LDA and 50% for HSE06.", "A doped cell's stress-free phases are searched twice, the second time harder. So a lower form may remain.", "Another quasi-random arrangement of the dopants changed 84 energies between phases by 24% on average, and 28 meV per formula unit at most."], "doubts": ["Some of these results are doubtful; see the notes after them."], "energy_over_the_polar_phase_meV_per_formula_unit": {"monoclinic (P2₁/c)": {"r²SCAN+rVV10": -53.5, "r²SCAN": -56.1, "PBEsol": -59.5, "LDA": -55.7, "HSE06": -62.2, "methods_agree_on_the_sign": "yes"}, "antipolar orthorhombic (Pbca)": {"r²SCAN+rVV10": -4.6, "r²SCAN": 2.7, "PBEsol": -4.8, "LDA": -10.2, "HSE06": 3.9, "methods_agree_on_the_sign": "no"}, "tetragonal (P4₂/nmc)": {"r²SCAN+rVV10": 1.4, "r²SCAN": 0.2, "PBEsol": -2.7, "LDA": -6.9, "HSE06": -0.2, "methods_agree_on_the_sign": "too close to tell"}, "best-oriented polar": {"r²SCAN+rVV10": 0.0, "r²SCAN": 0.0, "PBEsol": 0.0, "LDA": 0.0, "HSE06": -0.1, "methods_agree_on_the_sign": "too close to tell"}}, "lowest_of_these": {"r²SCAN+rVV10": "monoclinic", "r²SCAN": "monoclinic", "PBEsol": "monoclinic", "LDA": "monoclinic", "HSE06": "monoclinic"}, "changes": {"from": "ZrO2, as a (101) film at 0% biaxial strain", "the monoclinic (P2₁/c) phase's energy over that of the polar phase in the film's named orientation, in meV per formula unit": {"r²SCAN+rVV10": -138.7, "r²SCAN": -142.4, "PBEsol": -137.2, "LDA": -138.8, "HSE06": -154.7, "methods_agree_on_the_sign": "yes"}, "the antipolar orthorhombic (Pbca) phase's energy over that of the polar phase in the film's named orientation, in meV per formula unit": {"r²SCAN+rVV10": 8.1, "r²SCAN": 11.6, "PBEsol": 5.3, "LDA": 1.9, "HSE06": 10.1, "methods_agree_on_the_sign": "too close to tell"}, "the tetragonal (P4₂/nmc) phase's energy over that of the polar phase in the film's named orientation, in meV per formula unit": {"r²SCAN+rVV10": -26.7, "r²SCAN": -31.3, "PBEsol": -29.9, "LDA": -18.8, "HSE06": -32.6, "methods_agree_on_the_sign": "yes"}, "the best-oriented polar phase's energy over that of the polar phase in the film's named orientation, in meV per formula unit": {"r²SCAN+rVV10": 0.0, "r²SCAN": 0.0, "PBEsol": 0.0, "LDA": 0.0, "HSE06": -0.1, "methods_agree_on_the_sign": "too close to tell"}, "the polar phase's gap, in eV": {"r²SCAN+rVV10": -0.12, "r²SCAN": -0.06, "PBEsol": -0.12, "LDA": -0.16, "HSE06": -0.11, "methods_agree_on_the_sign": "yes"}, "the polar phase's last filled and first empty levels, in eV": {"HSE06": [0.05, -0.05]}}, "phases": {"polar orthorhombic (Pca2₁)": {"search": "PET-MAD relaxed 1 start, of which 1 kept this phase, and r²SCAN+rVV10 refined 1.", "r²SCAN+rVV10": {"a_b_c_A": [5.294, 5.213, 5.093], "angles_deg": [90.0, 93.1, 90.0], "volume_per_cation_site_A3": 35.08, "by_element": {"Zr": {"coordination": 6.5, "bond_A": 2.156, "bader_charge_e": 2.69}, "O": {"coordination": 3.3, "bond_A": 2.157, "bader_charge_e": -1.35}}, "mean_anion_shifts_from_fluorite_A": {"tetragonal_along_a": 0.372, "polar_along_c": 0.239, "antipolar_along_c": 0.237}, "mean_stress_in_the_plane_GPa": 8.9}, "r²SCAN": {"a_b_c_A": [5.316, 5.224, 5.101], "angles_deg": [90.0, 93.1, 90.0]}, "PBEsol": {"a_b_c_A": [5.276, 5.202, 5.079], "angles_deg": [90.0, 93.2, 90.0]}, "LDA": {"a_b_c_A": [5.227, 5.167, 5.044], "angles_deg": [90.0, 93.2, 90.0]}, "gap_eV": {"r²SCAN+rVV10": 4.28, "r²SCAN": 4.34, "PBEsol": 3.75, "LDA": 3.74, "HSE06": 5.41}}, "monoclinic (P2₁/c)": {"search": "PET-MAD relaxed 2 starts, of which 2 kept this phase, and r²SCAN+rVV10 refined 2.", "r²SCAN+rVV10": {"a_b_c_A": [5.034, 5.213, 5.149], "angles_deg": [90.0, 95.6, 90.0], "volume_per_cation_site_A3": 33.61, "by_element": {"Zr": {"coordination": 6.7, "bond_A": 2.131, "bader_charge_e": 2.68}, "O": {"coordination": 3.4, "bond_A": 2.128, "bader_charge_e": -1.34}}, "mean_stress_in_the_plane_GPa": -6.9}, "r²SCAN": {"a_b_c_A": [5.04, 5.224, 5.175], "angles_deg": [90.0, 95.5, 90.0]}, "PBEsol": {"a_b_c_A": [5.017, 5.202, 5.14], "angles_deg": [90.0, 95.6, 90.0]}, "LDA": {"a_b_c_A": [4.986, 5.167, 5.086], "angles_deg": [90.0, 95.6, 90.0]}, "gap_eV": {"r²SCAN+rVV10": 4.55, "r²SCAN": 4.52, "PBEsol": 4.0, "LDA": 4.04, "HSE06": 5.65}, "last_filled_and_first_empty_levels'_shifts_from_the_polar_phase_eV": {"HSE06": [-0.27, -0.04]}}, "antipolar orthorhombic (Pbca)": {"search": "PET-MAD relaxed 6 starts, of which 6 kept this phase, and r²SCAN+rVV10 refined 4.", "r²SCAN+rVV10": {"a_b_c_A": [5.171, 5.213, 5.126], "angles_deg": [90.0, 94.2, 90.0], "volume_per_cation_site_A3": 34.45, "by_element": {"Zr": {"coordination": 6.8, "bond_A": 2.16, "bader_charge_e": 2.69}, "O": {"coordination": 3.4, "bond_A": 2.159, "bader_charge_e": -1.35}}, "mean_stress_in_the_plane_GPa": 6.5}, "r²SCAN": {"a_b_c_A": [5.185, 5.224, 5.137], "angles_deg": [90.0, 94.2, 90.0]}, "PBEsol": {"a_b_c_A": [5.156, 5.202, 5.113], "angles_deg": [90.0, 94.2, 90.0]}, "LDA": {"a_b_c_A": [5.114, 5.167, 5.077], "angles_deg": [90.0, 94.1, 90.0]}, "gap_eV": {"r²SCAN+rVV10": 4.16, "r²SCAN": 4.14, "PBEsol": 3.63, "LDA": 3.66, "HSE06": 5.27}, "last_filled_and_first_empty_levels'_shifts_from_the_polar_phase_eV": {"HSE06": [-0.07, -0.21]}}, "tetragonal (P4₂/nmc)": {"search": "PET-MAD relaxed 2 starts, of which 2 kept this phase, and r²SCAN+rVV10 refined 2.", "r²SCAN+rVV10": {"a_b_c_A": [5.078, 5.213, 5.228], "angles_deg": [90.0, 94.1, 90.0], "volume_per_cation_site_A3": 34.51, "by_element": {"Zr": {"coordination": 6.4, "bond_A": 2.144, "bader_charge_e": 2.69}, "O": {"coordination": 3.2, "bond_A": 2.148, "bader_charge_e": -1.35}}, "mean_stress_in_the_plane_GPa": 4.2}, "r²SCAN": {"a_b_c_A": [5.081, 5.224, 5.254], "angles_deg": [90.0, 94.1, 90.0]}, "PBEsol": {"a_b_c_A": [5.06, 5.202, 5.209], "angles_deg": [90.0, 94.2, 90.0]}, "LDA": {"a_b_c_A": [5.034, 5.167, 5.147], "angles_deg": [90.0, 94.3, 90.0]}, "gap_eV": {"r²SCAN+rVV10": 4.6, "r²SCAN": 4.58, "PBEsol": 4.04, "LDA": 4.05, "HSE06": 5.72}, "last_filled_and_first_empty_levels'_shifts_from_the_polar_phase_eV": {"HSE06": [-0.21, 0.1]}}, "best-oriented polar": {"search": "PET-MAD relaxed 6 starts, of which 6 kept this phase, and r²SCAN+rVV10 refined 4.", "r²SCAN+rVV10": {"a_b_c_A": [5.093, 5.213, 5.294], "angles_deg": [90.0, 93.1, 90.0], "volume_per_cation_site_A3": 35.08, "by_element": {"Zr": {"coordination": 6.5, "bond_A": 2.155, "bader_charge_e": 2.69}, "O": {"coordination": 3.3, "bond_A": 2.157, "bader_charge_e": -1.35}}, "mean_stress_in_the_plane_GPa": 8.8}, "r²SCAN": {"a_b_c_A": [5.1, 5.224, 5.316], "angles_deg": [90.0, 93.1, 90.0]}, "PBEsol": {"a_b_c_A": [5.079, 5.202, 5.277], "angles_deg": [90.0, 93.2, 90.0]}, "LDA": {"a_b_c_A": [5.044, 5.167, 5.227], "angles_deg": [90.0, 93.2, 90.0]}, "gap_eV": {"r²SCAN+rVV10": 4.28, "r²SCAN": 4.35, "PBEsol": 3.75, "LDA": 3.74, "HSE06": 5.42}, "last_filled_and_first_empty_levels'_shifts_from_the_polar_phase_eV": {"HSE06": [0.0, 0.0]}}, "non-polar orthorhombic (Pbcn)": {"not_found": "It wasn't found without stress, so it wasn't tried as a film."}}, "r²SCAN+rVV10_structure_of_the_polar_phase": {"cell_A": [[10.583, -0.001, -0.288], [0.0, 10.425, 0.0], [-0.274, -0.001, 10.182]], "fractional_positions": {"Zr": "0.0142 0.0099 0.9984; 0.0142 0.0099 0.4984; 0.9858 0.2470 0.2516; 0.9858 0.2470 0.7516; 0.0141 0.5099 0.9984; 0.0142 0.5099 0.4985; 0.9858 0.7470 0.2516; 0.9858 0.7470 0.7516; 0.2358 0.0030 0.2516; 0.2358 0.0030 0.7515; 0.2642 0.2402 0.9984; 0.2642 0.2402 0.4984; 0.2358 0.5030 0.2516; 0.2358 0.5030 0.7516; 0.2642 0.7402 0.9984; 0.2642 0.7402 0.4984; 0.5142 0.0099 0.9985; 0.5142 0.0099 0.4984; 0.4859 0.2470 0.2516; 0.4858 0.2470 0.7516; 0.5142 0.5099 0.9984; 0.5142 0.5099 0.4985; 0.4858 0.7470 0.2516; 0.4859 0.7470 0.7516; 0.7358 0.0030 0.2516; 0.7358 0.0030 0.7515; 0.7642 0.2402 0.9984; 0.7642 0.2402 0.4984; 0.7358 0.5030 0.2515; 0.7358 0.5030 0.7516; 0.7642 0.7402 0.9984; 0.7642 0.7402 0.4984", "O": "0.1433 0.1373 0.1250; 0.1124 0.1399 0.3754; 0.1432 0.1374 0.6250; 0.1124 0.1399 0.8754; 0.0676 0.4048 0.1715; 0.1771 0.4042 0.4218; 0.0676 0.4048 0.6715; 0.1771 0.4042 0.9219; 0.1433 0.6374 0.1250; 0.1124 0.6399 0.3754; 0.1433 0.6373 0.6250; 0.1124 0.6399 0.8754; 0.0676 0.9048 0.1715; 0.1771 0.9042 0.4219; 0.0676 0.9048 0.6715; 0.1771 0.9042 0.9218; 0.3933 0.1127 0.1250; 0.3624 0.1102 0.3753; 0.3932 0.1127 0.6250; 0.3624 0.1101 0.8753; 0.3176 0.3452 0.1716; 0.4271 0.3458 0.4218; 0.3176 0.3452 0.6716; 0.4271 0.3458 0.9218; 0.3932 0.6127 0.1250; 0.3624 0.6101 0.3753; 0.3933 0.6127 0.6250; 0.3624 0.6102 0.8753; 0.3176 0.8452 0.1716; 0.4271 0.8458 0.4218; 0.3176 0.8452 0.6716; 0.4271 0.8458 0.9218; 0.6433 0.1373 0.1250; 0.6124 0.1399 0.3754; 0.6433 0.1374 0.6250; 0.6124 0.1399 0.8754; 0.5676 0.4048 0.1715; 0.6771 0.4042 0.4218; 0.5676 0.4048 0.6715; 0.6771 0.4042 0.9219; 0.6433 0.6374 0.1250; 0.6124 0.6399 0.3754; 0.6433 0.6373 0.6250; 0.6124 0.6399 0.8754; 0.5676 0.9048 0.1715; 0.6771 0.9042 0.4219; 0.5676 0.9048 0.6715; 0.6771 0.9042 0.9218; 0.8933 0.1127 0.1250; 0.8624 0.1102 0.3753; 0.8932 0.1127 0.6250; 0.8624 0.1101 0.8753; 0.8176 0.3452 0.1716; 0.9272 0.3458 0.4218; 0.8176 0.3452 0.6716; 0.9271 0.3458 0.9218; 0.8932 0.6127 0.1250; 0.8624 0.6101 0.3753; 0.8933 0.6127 0.6250; 0.8624 0.6102 0.8753; 0.8176 0.8452 0.1716; 0.9271 0.8458 0.4218; 0.8176 0.8452 0.6716; 0.9271 0.8458 0.9218"}}, "notes_on_the_results": {"doubts": ["The cell that is listed as tetragonal is so only on average. It has distorted with the cell's own period, and only 50% of the Hf and Zr that could have eight bonds keep them. An undistorted tetragonal phase would lie higher."]}, "run_times": ["one phase's search with PET-MAD, and its r²SCAN+rVV10 relaxations in our DFT code, 5 runs (96 atoms): 53 to 155 s each on 4 vCPUs (AMD EPYC).", "tighter r²SCAN+rVV10 relaxations of the phases in our DFT code, 6 runs (96 atoms): 43 to 161 s each on 8 vCPUs (AMD EPYC, AMD EPYC 9755).", "one phase's r²SCAN+rVV10 relaxations in our DFT code as a clamped film, with starts and steps from PET-MAD, 5 runs (96 atoms): 84 to 363 s each on 8 vCPUs (AMD EPYC 9755, Intel Xeon).", "r²SCAN+rVV10 single points in our DFT code, with a search for lower electronic states and Bader charges (96 atoms): 1,470 s on 8 vCPUs (AMD EPYC 9755).", "the phases, bands and saddle relaxed again in r²SCAN, in our DFT code, with steps from PET-MAD (96 atoms): 1,637 s on 8 vCPUs (AMD EPYC 9755).", "tighter r²SCAN relaxations of the phases in our DFT code (96 atoms): 207 s on 8 vCPUs (AMD EPYC 9755).", "r²SCAN single points in our DFT code, with a search for lower electronic states (96 atoms): 736 s on 8 vCPUs (AMD EPYC 9755).", "the phases, bands and saddle relaxed again in PBEsol, in our DFT code, with steps from PET-MAD (96 atoms): 1,273 s on 8 vCPUs (AMD EPYC 9755).", "tighter PBEsol relaxations of the phases in our DFT code (96 atoms): 261 s on 8 vCPUs (AMD EPYC 9755).", "PBEsol single points in our DFT code, with a search for lower electronic states (96 atoms): 167 s on 8 vCPUs (AMD EPYC 9755).", "the phases, bands and saddle relaxed again in LDA, in our DFT code, with steps from PET-MAD (96 atoms): 1,718 s on 8 vCPUs (AMD EPYC 9755).", "tighter LDA relaxations of the phases in our DFT code (96 atoms): 126 s on 8 vCPUs (AMD EPYC 9755).", "LDA single points in our DFT code, with a search for lower electronic states (96 atoms): 210 s on 8 vCPUs (AMD EPYC 9755).", "HSE06 single points in our DFT code, with a search for lower electronic states, 3 runs (96 atoms): 35 to 67 s each on one H100."]}